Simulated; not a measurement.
{"formula": "Ba3CaI8", "space_group": "Cm", "property": "relaxed structure and formation energy", "method": {"name": "r²SCAN+rVV10", "program": "our DFT code"}, "notes": ["A learned potential took the relaxation's first steps, and DFT finished it. No distortion of lower symmetry was looked for, except any that an order of spins or orbitals brings, so the crystal may be unstable against one.", "The values with spin–orbit coupling rest on a further run, with no atom moved. All the others leave it out. In our tests on six compounds, our DFT code and VASP differed by 0.01 eV per atom on average in the coupling's effect on the formation energy.", "The hull is built from a list of measured and predicted phases of these elements, in the same method. Most of those were relaxed by a learned potential and then loosely by DFT, which in a few left the potential's cell as it was.", "A label such as Ba1 counts that element's sites, in the structure's order.", "The formation energy is relative to bcc Ba, fcc Ca and solid I₂.", "The gap of a halide in r²SCAN+rVV10 is typically 25 to 35% too narrow, by our tests.", "With spin–orbit coupling a gap in r²SCAN+rVV10 is usually too narrow, so it needn't be nearer the real one than the gap without."], "caution": "Some of these results are doubtful; see the notes after them.", "values": {"formation_energy_eV_per_atom": -1.982, "energy_above_hull_meV_per_atom": 51, "cohesive_energy_eV_per_atom": 3.69, "band_gap_eV": 4.09, "gap_is_direct": false, "least_direct_gap_eV": 4.12, "density_g_per_cm3": 4.45, "volume_Å3_per_atom": 45.58, "magnetic_order": "none", "formation_energy_with_spin_orbit_eV_per_atom": -1.965, "band_gap_with_spin_orbit_eV": 3.85, "least_direct_gap_with_spin_orbit_eV": 3.99, "dimensions_of_bonding": 3, "is_polar": true, "nearest_neighbours_Å": {"Ca–I": 3.09, "Ba–I": 3.35}, "neighbours": {"Ba1": "8 I at 3.47 to 3.72 Å", "Ba2": "7 I at 3.35 to 3.65 Å", "Ca": "6 I at 3.09 to 3.27 Å", "I1, I3 and I6": "1 Ca at 3.12 to 3.27 Å and 3 Ba at 3.49 to 3.72 Å", "I2": "3 Ba (2 at 3.45 and 1 at 3.57 Å)", "I4": "3 Ba (2 at 3.35 and 1 at 3.50 Å)", "I5": "1 Ca at 3.09 Å and 2 Ba at 3.47 and 3.48 Å"}, "lowest_mixture_of_other_formulas": [{"formula": "BaI2", "space_group": "Pnma", "share_of_atoms": 0.75, "formation_energy_eV_per_atom": -2.096, "structure_is_from": "the Materials Project"}, {"formula": "CaI2", "space_group": "P-3m1", "share_of_atoms": 0.25, "formation_energy_eV_per_atom": -1.849, "structure_is_from": "the Materials Project"}], "energy_above_that_mixture_meV_per_atom": 51}, "structure": {"cell": {"a": 12.6, "b": 10.478, "c": 9.729, "beta": 121.61}, "sites": [["Ba", "2a", 0, 0, 0], ["Ba", "4b", 0.0386, 0.2596, 0.4985], ["Ca", "2a", 0.4459, 0, 0.8854], ["I", "2a", 0.1682, 0, 0.7918], ["I", "2a", 0.3216, 0, 0.3118], ["I", "2a", 0.6545, 0, 0.7981], ["I", "2a", 0.8988, 0, 0.2735], ["I", "4b", 0.067, 0.3049, 0.165], ["I", "4b", 0.3615, 0.2647, 0.6774]], "relaxed_in": "r²SCAN+rVV10", "before_relaxation": {"source": "a calculated one from the Alexandria database", "space_group": "Cm", "cell": {"a": 12.744, "b": 10.713, "c": 9.927, "beta": 121.63}, "sites": [["Ba", "2a", 0, 0, 0], ["Ba", "4b", 0.0355, 0.2592, 0.4982], ["Ca", "2a", 0.4464, 0, 0.8925], ["I", "2a", 0.1644, 0, 0.7867], ["I", "2a", 0.3236, 0, 0.3074], ["I", "2a", 0.6497, 0, 0.7935], ["I", "2a", 0.903, 0, 0.2735], ["I", "4b", 0.0638, 0.303, 0.1649], ["I", "4b", 0.3607, 0.2598, 0.6819]]}}, "notes_on_the_results": {"notes": ["Through its 8 I, Ba1 shares edges with 6 Ba and 2 Ca, and corners with 2 Ba and 2 Ca. Through its 7 I, Ba2 shares edges with 5 Ba and 2 Ca, and corners with 3 Ba and 1 Ca. Through its 6 I, Ca shares edges with 6 Ba, and corners with 4 Ba.", "Learned potentials relaxed some other structures of this formula and put them higher, and DFT didn't calculate them, so one may still be lower. The nearest is in space group I4/mmm, and is estimated to lie about 20 meV per atom higher.", "The relaxed crystal is itself among the listed phases, one from Alexandria.", "No moments survive from a start with parallel spins.", "The band gap is indirect, from the zone-boundary point k = (0, 0, 0.5) to the zone-boundary point k = (1, 0, 0). The least direct gap lies at the zone-boundary point k = (1, 0, −0.5). Here k is in the reciprocal axes of the conventional cell."], "on_the_method": {"known_error": "On compounds with a large volume per atom in our tests, it missed measured formation enthalpies by 0.06 eV per atom and volumes by 1.7% on average. Its competing phases and elements may have used any of our builds. Put on one zero, their energies agreed within 0.13 meV per atom in nine of ten, but about one magnetic run in fifty ended in another state."}}, "run_times": {"relaxation_and_ground_state": ["The learned potential PET-MAD, first guess at the structure, which DFT may not use (12 atoms): 11 s on 4 vCPUs (Intel Xeon).", "Our DFT code, r²SCAN+rVV10 single point, 2 runs (12 atoms): 24 s (12 k-points) and 52 s (18 k-points, spin-polarised) on 4 vCPUs (Intel Xeon).", "Our DFT code, r²SCAN+rVV10 relaxation, 2 runs (12 atoms): 20 s (18 k-points, 6 steps) and 28 s (75 k-points, 2 steps) on 16 vCPUs (Intel Xeon).", "Our DFT code, r²SCAN+rVV10 single point with band energies, 2 runs (12 atoms, 18 k-points): 22 s (bands at 36 k-points) and 32 s (bands at 61 k-points) on 16 vCPUs (Intel Xeon).", "Our DFT code, r²SCAN+rVV10+SOC single point with band energies, 2 runs (12 atoms, 12 k-points): 28 s (with a search for the band edges over many further k-points) and 30 s (bands at 11 k-points) on 16 vCPUs (Intel Xeon).", "Together these used 48 vCPU-minutes."]}}